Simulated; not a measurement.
{"formula": "AuO", "space_group": "C2/m", "property": "effective masses", "method": {"name": "r²SCAN+rVV10 without spin–orbit coupling or phonons, as the bare bands' conductivity masses, averaged over each edge's carriers at 300 K", "program": "The DFT code and BoltzTraP2 26.3.1", "known_error": "We have no test on the edges of a gap that may lie between d levels, whose masses depend strongly on the functional."}, "notes": ["The layers lie in the bc plane.", "A carrier's mass is the harmonic mean over directions.", "The distance to the next band is the least at one k-point, among the states within 0.1 eV of the edge.", "Coordinates of k are in the reciprocal axes of the conventional cell."], "caution": "Some of these results are doubtful; see the notes after them.", "structure": {"cell": {"a": 6.321, "b": 3.06, "c": 6.227, "beta": 98.06}, "sites": [["Au", "2a", 0, 0, 0], ["Au", "2d", 0, 0.5, 0.5], ["O", "4i", 0.0925, 0, 0.7029]], "relaxed_in": "r²SCAN+rVV10", "starting_structure": "a calculated one, made by putting other elements into a structure from the Materials Project or the Crystallography Open Database and relaxing it with the learned potential PET-OMat"}, "values": {"electron_mass_mₑ": 1.3, "electron_masses_by_direction_mₑ": {"along b": 0.88, "at 2° from the normal to the ab plane": 0.97, "at 2° from a": 7.9}, "electron_mass_within_layers_mₑ": 0.93, "electron_density_of_states_mass_mₑ": 3.4, "effective_density_of_conduction_states_at_300_K_per_cm3": 1.6e+20, "conduction_bottom_at": "near k = (0, 0.33, 0.5)", "distance_to_the_next_conduction_band_eV": 3.71, "hole_mass_mₑ": 0.87, "hole_masses_by_direction_mₑ": {"along b": 0.37, "at 18° from c": 1.6, "at 18° from the normal to the bc plane": 6.6}, "hole_mass_within_layers_mₑ": 0.61, "hole_density_of_states_mass_mₑ": 2.3, "effective_density_of_valence_states_at_300_K_per_cm3": 9e+19, "valence_top_at": "zone-boundary point k = (0.5, 0.5, −0.5)", "distance_to_the_next_valence_band_eV": 1.74}, "ground_state": {"method": "r²SCAN+rVV10", "program": "dft", "energy_above_hull_meV_per_atom": 63, "magnetic_order": "none"}, "notes_on_the_results": {"notes": ["The gap of these bands, 0.15 eV, is well under HSE06's with spin–orbit coupling, 0.74, so their edges may be other states than the real ones, or have other shapes.", "The remaining notes are on the crystal's structure and ground state.", "The crystal's relaxation moved far from the starting structure.", "Another structure of this formula, one built by analogy with a form of AgO, in space group P2_1/c, lies 40 meV per atom below the crystal.", "In r²SCAN+rVV10, a gap as narrow as this crystal's is often half the real one, or less."]}, "run_times": {"this_property": ["r²SCAN+rVV10 single point with band energies, 5 runs (4 atoms, 384 k-points): from 10 s (bands at 270 k-points) to 12 s (bands at 320 k-points) on 4 vCPUs (AMD EPYC), summing to 55 s.", "BoltzTraP2, band interpolation and Boltzmann transport (4 atoms, 2 bands, 796 irreducible k-points): 20 s on 4 vCPUs (Intel Xeon).", "Together these used 5.0 vCPU-minutes."]}}